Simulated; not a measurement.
{"material": "amorphous Hf₇₇Al₁₅Zr₈ oxynitride with 22% N", "nominal_atomic_percent": {"Al": 5.49, "Hf": 28.16, "N": 13.95, "O": 49.47, "Zr": 2.93}, "how_its_cells_were_made": "The learned potential PET-MAD-S 1.6 cooled 6 melts of about 99 atoms (starting temperature 4300 to 4500 K) at 94 to 99 K/ps, with its pressure corrected to DFT's, to 45% of their starting temperature, and then to 300 K in a few ps. VASP, in r²SCAN+rVV10 without spin, then relaxed each glass's atoms and volume at 0 K. Springs kept the hot anions from pairing. So fast a quench leaves more disorder than a real glass has, and the composition may really crystallise or unmix.", "cell": "Number 4 of 6. One cell's values scatter about the glass's.", "atoms_in_the_cell": {"Al": 6, "Hf": 28, "N": 14, "O": 50, "Zr": 3}, "structure": {"method": "A learned potential's quench, last relaxed in r²SCAN+rVV10 by our DFT code.", "cubic_cell_side_angstrom": 10.713, "positions_angstrom": {"Al": [[9.95, 9.87, 6.82], [4.12, 8.75, 8.67], [3.06, 1.21, 5.43], [7.99, 2.66, 3.72], [4.13, 7.16, 0.98], [7.59, 9.6, 4.91]], "Hf": [[8.45, 7.0, 3.75], [4.36, 0.26, 10.4], [7.22, 1.39, 0.96], [5.38, 0.54, 6.92], [8.11, 6.8, 7.15], [10.05, 4.46, 1.62], [0.21, 4.26, 8.51], [4.75, 6.49, 4.09], [6.73, 8.49, 1.57], [6.66, 4.83, 1.85], [1.33, 7.55, 2.96], [4.74, 2.65, 3.81], [7.75, 3.8, 9.33], [4.22, 3.43, 10.2], [7.43, 9.57, 8.85], [1.49, 6.29, 10.62], [10.69, 5.79, 5.6], [1.99, 1.46, 2.22], [2.51, 8.69, 6.06], [9.85, 10.52, 3.16], [2.51, 4.5, 2.38], [9.19, 6.96, 10.61], [10.08, 1.32, 10.19], [1.77, 0.61, 8.13], [5.81, 6.16, 9.37], [8.57, 1.71, 6.71], [2.91, 5.6, 7.12], [1.23, 9.62, 0.38]], "N": [[3.7, 0.87, 3.62], [3.48, 10.47, 6.6], [10.39, 5.12, 10.31], [0.9, 5.84, 1.82], [6.07, 4.32, 10.48], [4.5, 2.25, 5.98], [8.64, 2.85, 0.18], [9.23, 10.4, 5.2], [0.23, 0.63, 1.17], [7.95, 8.99, 3.11], [5.38, 10.12, 8.78], [8.59, 6.34, 1.69], [4.82, 8.1, 2.48], [2.59, 3.1, 3.94]], "O": [[0.28, 7.88, 10.3], [9.0, 8.67, 7.79], [10.46, 7.32, 4.23], [7.95, 5.9, 9.45], [7.84, 8.48, 10.56], [3.43, 1.69, 9.17], [3.39, 5.45, 0.56], [8.4, 4.06, 2.77], [8.23, 0.34, 10.11], [4.44, 8.12, 5.2], [2.82, 9.77, 9.37], [5.99, 10.44, 5.01], [4.42, 5.25, 5.75], [8.67, 5.77, 5.41], [6.0, 10.34, 1.08], [0.7, 1.02, 3.8], [4.42, 7.62, 9.98], [2.9, 10.66, 1.11], [1.96, 5.31, 8.88], [5.56, 1.86, 10.56], [0.8, 2.39, 9.12], [6.79, 5.25, 7.53], [3.45, 7.54, 7.59], [9.19, 3.33, 7.87], [2.87, 6.25, 3.45], [0.17, 9.0, 2.15], [6.63, 6.12, 3.51], [6.53, 7.75, 8.25], [0.86, 3.19, 1.83], [6.34, 2.64, 2.39], [0.96, 9.58, 6.94], [1.61, 1.67, 6.35], [7.38, 0.06, 7.14], [2.43, 7.88, 1.07], [4.42, 4.69, 8.41], [3.33, 2.84, 1.22], [1.75, 6.78, 5.91], [0.12, 4.56, 4.05], [2.34, 9.04, 4.07], [5.96, 6.59, 0.81], [8.38, 1.17, 2.72], [1.2, 4.32, 6.55], [9.96, 0.77, 7.67], [10.02, 5.99, 7.55], [4.75, 4.6, 2.87], [6.7, 3.09, 4.9], [6.74, 2.48, 7.83], [0.46, 10.46, 9.46], [7.54, 7.96, 5.54], [9.28, 2.51, 5.01]], "Zr": [[0.74, 2.83, 4.86], [5.73, 3.81, 6.57], [4.41, 9.64, 3.78]]}}, "density": {"method": "The volume that VASP's r²SCAN+rVV10 gave after the learned potential's quench.", "known_error": "It was 4% from the measured density (root mean square) in 45 oxide glasses and dense films.", "g_per_cm3": 8.68}, "thermal_conductivity": {"method": "Calculated by the harmonic theory of Allen and Feldman, in r²SCAN+rVV10 without spin, by our plane-wave PAW DFT code. That relaxed the cell's atoms again at its volume, to 0.003 eV/Å, and found its force constants by perturbation theory, at 500 eV and Γ. They were interpolated to 4×4×4 wavevectors, with the long-ranged forces of the Born charges. A mode's diffusivity sums its couplings to the others by the heat flux, and we gave that sum's delta function a Gaussian's standard deviation of 1.2 meV, which is four spacings of the lower half of the modes. The modes have Bose–Einstein statistics, and the structure is frozen at every temperature. Anharmonicity, the long free paths of sound waves, any electrons' heat and a film's interfaces are left out.", "known_error": "It usually reads low, and it failed its check on films. For about 55 bulk oxide glasses at room temperature, it gave a median 0.8 of the measured value, and 0.65 to 1.1 for eight in ten. About a quarter of those were measured as diffusivities, which we multiplied by our own heat capacities. For 19 oxide and nitride films the median was 0.8 too, but that range was 0.5 to 1.6, and it predicted the changes between one laboratory's films no better than assuming none. In–Zn and In–Ga–Zn oxides read 0.45 to 0.75, and no oxide of Hf or Zr could be checked. Other temperatures are nearly unchecked, and the cold values can be much lower still, as Si₃N₄'s was at 100 K.", "at_300_k_w_per_m_k": 0.819, "along_x_y_and_z_at_300_k_w_per_m_k": [0.873, 0.811, 0.772], "by_temperature_w_per_m_k": {"100 K": 0.398, "150 K": 0.549, "200 K": 0.667, "250 K": 0.755, "300 K": 0.819, "400 K": 0.899, "500 K": 0.945, "600 K": 0.972}}, "dielectric_response": {"method": "Perturbation theory in r²SCAN+rVV10 by our DFT code, on a shifted 2×2×2 mesh, with the ions' part from the harmonic modes at Γ. One soft mode can dominate that part in a cell.", "known_error": "These weren't themselves checked against measurements. In 356 oxide cells both constants were a median 2% above those of a method in VASP, whose static constant erred by about 25% against measured oxides. That one was 1.6 to 1.8 times too high for five of nine films with much La or Zr, and only 0.4 to 0.6 of the four highest measured constants, those of Nb₂O₅, SrTa₂O₆, LaLuO₃ and a bismuth borate.", "electronic_dielectric_constant": 4.9, "static_dielectric_constant": 20.9, "mean_born_charges_e": {"Al": 2.98, "Hf": 4.92, "N": -3.11, "O": -2.55, "Zr": 5.14}}, "run_times": ["r²SCAN+rVV10 relaxation, perturbation theory with a field and Allen–Feldman sums in our DFT code (101 atoms): 801 s on 16 vCPUs (AMD EPYC)."]}